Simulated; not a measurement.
{"material": "amorphous In₈₅Mg₁₅ oxide", "nominal_atomic_percent": {"In": 35.05, "Mg": 6.19, "O": 58.76}, "how_its_cells_were_made": "The learned potential PET-MAD-S 1.6 cooled 6 melts of about 97 atoms (starting temperature 2900 to 3300 K) at 72 to 580 K/ps, with its pressure corrected to DFT's, to 45% of their starting temperature, and then to 300 K in a few ps. VASP, in r²SCAN+rVV10 without spin, then relaxed each glass's atoms and volume at 0 K. Springs kept the hot anions from pairing. So fast a quench leaves more disorder than a real glass has, and the composition may really crystallise or unmix.", "cell": "Number 5 of 6. One cell's values scatter about the glass's.", "atoms_in_the_cell": {"In": 34, "Mg": 6, "O": 57}, "structure": {"method": "A learned potential's quench, last relaxed in r²SCAN+rVV10 by our DFT code.", "cubic_cell_side_angstrom": 10.847, "positions_angstrom": {"In": [[8.62, 9.53, 2.29], [2.32, 7.54, 2.23], [8.29, 1.57, 10.47], [5.98, 6.97, 1.77], [3.84, 5.64, 4.58], [4.89, 1.56, 9.97], [1.08, 6.54, 9.74], [10.83, 7.51, 4.33], [0.47, 5.18, 6.66], [8.96, 4.65, 9.31], [9.32, 6.99, 0.77], [1.11, 2.87, 9.86], [2.19, 2.53, 6.18], [10.18, 9.88, 9.61], [7.61, 0.54, 4.7], [10.35, 1.96, 4.73], [7.17, 10.25, 8.0], [5.5, 8.73, 4.41], [3.62, 4.66, 0.98], [2.46, 10.57, 4.32], [4.86, 0.79, 6.39], [6.32, 3.66, 6.81], [2.48, 10.83, 0.65], [10.55, 1.13, 1.7], [5.61, 7.13, 7.35], [3.51, 4.33, 8.19], [2.49, 2.44, 2.7], [7.77, 5.83, 4.55], [9.25, 7.48, 7.03], [7.45, 3.69, 1.66], [2.46, 8.34, 6.71], [3.98, 8.47, 10.0], [10.78, 4.56, 2.07], [5.57, 0.49, 2.09]], "Mg": [[9.38, 2.22, 7.59], [2.21, 0.12, 8.25], [6.05, 5.05, 10.12], [10.49, 10.36, 6.34], [5.22, 3.01, 4.06], [7.09, 7.91, 9.92]], "O": [[5.87, 4.74, 4.95], [6.38, 10.05, 5.98], [9.33, 2.72, 1.24], [7.59, 8.23, 0.95], [5.76, 4.94, 1.32], [6.42, 0.58, 0.17], [1.74, 3.49, 0.95], [6.89, 7.43, 3.59], [3.89, 1.47, 1.22], [10.0, 8.05, 2.48], [5.41, 5.24, 8.14], [8.19, 3.78, 7.47], [5.74, 8.74, 8.64], [9.39, 0.54, 3.41], [0.88, 7.19, 6.3], [9.71, 5.89, 5.3], [10.83, 8.13, 10.54], [8.63, 5.18, 2.59], [1.6, 4.71, 8.78], [8.5, 8.71, 8.65], [7.27, 3.41, 10.35], [9.1, 0.98, 6.1], [0.11, 3.14, 6.4], [3.23, 8.99, 1.05], [1.01, 0.71, 5.49], [2.55, 6.35, 0.46], [0.64, 9.88, 7.95], [10.2, 6.07, 8.26], [0.8, 0.8, 10.59], [10.45, 5.35, 0.16], [7.36, 6.84, 6.41], [4.35, 2.88, 6.93], [2.57, 4.73, 6.05], [4.39, 10.29, 3.61], [9.27, 10.66, 0.6], [2.79, 7.51, 8.6], [3.21, 10.32, 6.55], [8.8, 0.55, 8.72], [6.9, 10.13, 3.19], [5.34, 7.04, 10.62], [4.3, 3.62, 10.06], [3.41, 1.82, 4.57], [7.82, 6.12, 10.14], [2.22, 2.05, 8.25], [4.27, 7.48, 5.8], [9.98, 2.84, 9.35], [6.31, 1.98, 5.41], [3.55, 10.63, 9.66], [5.9, 1.06, 8.2], [9.61, 8.87, 5.51], [1.84, 8.61, 4.09], [6.47, 2.25, 2.78], [1.09, 6.04, 3.11], [4.23, 7.05, 3.06], [3.73, 4.09, 3.07], [0.48, 2.94, 3.26], [1.55, 0.49, 2.5]]}}, "density": {"method": "The volume that VASP's r²SCAN+rVV10 gave after the learned potential's quench.", "known_error": "It was 4% from the measured density (root mean square) in 45 oxide glasses and dense films.", "g_per_cm3": 6.46}, "thermal_conductivity": {"method": "Calculated by the harmonic theory of Allen and Feldman, in r²SCAN+rVV10 without spin, by our plane-wave PAW DFT code. That relaxed the cell's atoms again at its volume, to 0.003 eV/Å, and found its force constants by perturbation theory, at 500 eV and Γ. They were interpolated to 4×4×4 wavevectors, with the long-ranged forces of the Born charges. A mode's diffusivity sums its couplings to the others by the heat flux, and we gave that sum's delta function a Gaussian's standard deviation of 1.1 meV, which is four spacings of the lower half of the modes. The modes have Bose–Einstein statistics, and the structure is frozen at every temperature. Anharmonicity, the long free paths of sound waves, any electrons' heat and a film's interfaces are left out.", "known_error": "It usually reads low, and it failed its check on films. For about 55 bulk oxide glasses at room temperature, it gave a median 0.8 of the measured value, and 0.65 to 1.1 for eight in ten. About a quarter of those were measured as diffusivities, which we multiplied by our own heat capacities. For 19 oxide and nitride films the median was 0.8 too, but that range was 0.5 to 1.6, and it predicted the changes between one laboratory's films no better than assuming none. In–Zn and In–Ga–Zn oxides read 0.45 to 0.75, and no oxide of Hf or Zr could be checked. Other temperatures are nearly unchecked, and the cold values can be much lower still, as Si₃N₄'s was at 100 K.", "at_300_k_w_per_m_k": 0.768, "along_x_y_and_z_at_300_k_w_per_m_k": [0.783, 0.742, 0.778], "by_temperature_w_per_m_k": {"100 K": 0.425, "150 K": 0.561, "200 K": 0.657, "250 K": 0.722, "300 K": 0.768, "400 K": 0.821, "500 K": 0.85, "600 K": 0.867}}, "dielectric_response": {"method": "Perturbation theory in r²SCAN+rVV10 by our DFT code, on a shifted 2×2×2 mesh, with the ions' part from the harmonic modes at Γ. One soft mode can dominate that part in a cell.", "known_error": "These weren't themselves checked against measurements. In 356 oxide cells both constants were a median 2% above those of a method in VASP, whose static constant erred by about 25% against measured oxides. That one was 1.6 to 1.8 times too high for five of nine films with much La or Zr, and only 0.4 to 0.6 of the four highest measured constants, those of Nb₂O₅, SrTa₂O₆, LaLuO₃ and a bismuth borate.", "electronic_dielectric_constant": 4.39, "static_dielectric_constant": 16.3, "mean_born_charges_e": {"In": 3.22, "Mg": 2.01, "O": -2.14}}, "notes_on_the_results": {"remarks": ["2 of the 6 melts showed Bragg peaks at first, and ended amorphous only when cooled again, faster."]}, "run_times": ["r²SCAN+rVV10 relaxation, perturbation theory with a field and Allen–Feldman sums in our DFT code (97 atoms): 519 s on 16 vCPUs (AMD EPYC)."]}